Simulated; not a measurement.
{"formula": "SrB2O4", "space_group": "Pbcn", "property": "refractive index and optical absorption", "method": {"name": "r²SCAN by independent particles, moved to HSE06's gap, without excitons, local fields, phonons or spin–orbit coupling", "program": "dft", "known_error": "In our tests on 54 crystals with direct gaps over 1.2 eV, it missed the refractive index measured below the gap by 3% on average, while Abbe numbers were about a quarter too high, and absorption near the edge was often only half the measured."}, "notes": ["The onsets share the error of HSE06's gap. In our tests on 19 crystals other than halides to which it gave over 6 eV, HSE06 missed the measured gap, mostly an edge of absorption, by 0.65 eV on average, and was usually too narrow.", "The remaining notes are on the crystal's structure and ground state.", "A real form can lie above another if it is made at high pressure or temperature. DFT can also misrank two forms, as r²SCAN puts rutile above anatase, and hcp Co above bcc.", "The gap in r²SCAN is typically 20 to 30% too narrow, by our tests."], "structure": {"cell": {"a": 12.033, "b": 4.343, "c": 6.583}, "sites": [["Sr", "4c", 0, 0.2383, 0.25], ["B", "8d", 0.1943, 0.3307, 0.6261], ["O", "8d", 0.0909, 0.2364, 0.5944], ["O", "8d", 0.2112, 0.3502, 0.147]], "relaxed_in": "r²SCAN", "starting_structure": "a measured one from the Crystallography Open Database"}, "values": {"refractive_index_at_long_wavelengths": 1.61, "electronic_permittivity": 2.59, "refractive_index_at_589_nm": 1.62, "refractive_index_at_589_nm_by_polarisation": {"along a": 1.67, "along b": 1.63, "along c": 1.56}, "birefringence_at_long_wavelengths": 0.101, "birefringence_at_589_nm": 0.105, "abbe_number": 73, "onset_of_direct_absorption_at_1_per_μm_eV": 7.1, "onset_above_band_gap_eV": 0.27, "onset_of_direct_absorption_at_10_per_μm_eV": 8.45, "direct_absorption_at_589_nm_per_μm": 0, "efficiency_of_an_ideal_solar_cell_0.5_μm_thick_by_direct_absorption_percent": 0.0}, "measured": ["Measured: refractive index 1.65 (powder, at 589 nm, middle principal value, grain immersion).", "Measured: refractive index 1.66 (powder, at 589 nm, greatest principal value, grain immersion)."], "ground_state": {"method": "r²SCAN", "program": "dft", "energy_above_hull_meV_per_atom": 7, "magnetic_order": "none"}, "notes_on_the_results": {"notes": ["Every transition is moved up by 1.19 eV, which makes the least direct gap 6.94 eV, as in HSE06. The band gap in HSE06 is 6.83 eV, and without phonons nothing is absorbed between the two.", "The transition across r²SCAN's least direct gap, at Γ, is allowed: its Kane energy 2|p|²/m is 1.2 eV, as a mean over polarisations (0.00 along a, 3.6 along b and 0.00 along c).", "Some polarisation reaches 1 per μm at 6.96 eV, and at 7.61 eV all of them do, a spread of 0.66 eV. By axis, it is first reached at 7.61 eV along a, 6.96 eV along b and 7.50 eV along c.", "Up to 14 eV, the mean ε₂, smoothed, has peaks of 3.1 at 9.7 eV and 3.3 at 11.7 eV.", "The remaining notes are on the crystal's structure and ground state.", "The crystal lies 7 meV per atom above another structure of this formula, one built by analogy with a form of SrB₂S₄, in space group P2_1/c."]}, "run_times": {"this_property": ["HSE06 single point with band energies (28 atoms, 30 k-points, bands at 1 k-point): 56 s on 16 vCPUs (AMD EPYC).", "r²SCAN single point with independent-particle optics, 2 runs (28 atoms, 60 k-points): 15 s (1 k-point for the optics, 74 empty bands) and 4.0 min (103 empty bands) on 4 vCPUs (AMD EPYC).", "Together these used 32 vCPU-minutes."]}}